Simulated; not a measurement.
{"formula": "NdMnPO", "space_group": "P4/nmm", "property": "electric field gradients and quadrupole couplings", "method": {"name": "r²SCAN", "program": "our DFT code", "known_error": "In our tests on 74 crystals, none a known magnet or with a U, 83 quadrupole couplings lay typically 10% from the measured ones, but small ones can be far off, and in four salts with nearly degenerate d orbitals Fe's Mössbauer splittings were mostly 1.6 to 3 times too large."}, "notes": ["The gradients are for atoms at rest. Vzz is the tensor's principal value of largest size. A coupling is the size of eQVzz/h, for the isotope's tabulated quadrupole moment Q (Stone, IAEA, INDC(NDS)-0833, 2021).", "The gradients are those of the magnetic state, whose order, uneven filling of the orbitals or slight distortion can give a site a gradient or an asymmetry that the structure's symmetry forbids. Where it makes a site's atoms differ, the largest is given. An NQR line leaves out the hyperfine field of that order, which would split it.", "Any hyperfine field from the 4f moments of Nd is left out.", "The remaining notes are on the crystal's structure and ground state.", "Nd is calculated as trivalent, with its 4f electrons held in the core, so their moment and levels are left out. Its PAW file is pslibrary's, regenerated with an added f projector that was set by agreement with VASP.", "r²SCAN can choose the wrong magnetic order, or give one to a crystal that really has none."], "caution": "The crystal's structure or ground state is in some doubt; see the notes after the results.", "values": {"sites": {"Nd": {"Vzz_1e21_V_per_m2": null}, "Mn": {"Vzz_1e21_V_per_m2": 3.02, "asymmetry": 0.0, "Vzz_axis": "along c", "isotope": "55Mn", "quadrupole_coupling_size_MHz": 24.1, "highest_NQR_line_MHz": 7.23}, "P": {"Vzz_1e21_V_per_m2": -1.9, "asymmetry": 0.0}, "O": {"Vzz_1e21_V_per_m2": 0.98, "asymmetry": 0.0, "isotope": "17O", "quadrupole_coupling_size_MHz": 0.606, "highest_NQR_line_MHz": 0.182}}}, "structure": {"origin_choice": 2, "cell": {"a": 4.005, "c": 8.728}, "sites": [["Nd", "2c", 0.25, 0.25, 0.3634], ["Mn", "2a", 0.75, 0.25, 0], ["P", "2c", 0.25, 0.25, 0.8416], ["O", "2b", 0.75, 0.25, 0.5]], "relaxed_in": "r²SCAN", "starting_structure": "a calculated one from the Materials Project"}, "ground_state": {"method": "r²SCAN", "program": "our DFT code", "energy_above_hull_meV_per_atom": 0, "magnetic_order_without_4f_moments": "antiferromagnetic"}, "notes_on_the_results": {"notes": ["In 10²¹ V/m², Vzz comes out as +8.28 (asymmetry 0.00) at Nd. That isn't given as a value, since the 4f electrons are frozen as a round shell, which leaves out their own gradient.", "By Löwdin's projections, Mn's d orbitals hold 5.59 electrons, and dxy + dx²−y² − (dxz + dyz)/2 − dz² is +0.07, with z along the axis of Vzz. These counts move charge from anions to cations, so they compare only between sites with like neighbours, and to about 0.03 electron. A positive imbalance makes Vzz more positive, but uneven p orbitals, which aren't counted, often outweigh it.", "The remaining notes are on the crystal's structure and ground state.", "Without a U, the gap in r²SCAN of a compound with moments on an open d shell can be several times too narrow."]}, "run_times": {"this_property": ["Our DFT code, r²SCAN single point with electric field gradients (8 atoms, 294 k-points, spin-polarised): 38 s on 4 vCPUs (AMD EPYC).", "Our DFT code, r²SCAN single point (8 atoms, 294 k-points, spin-polarised): 34 s on 4 vCPUs (AMD EPYC).", "Together these used 4.8 vCPU-minutes."]}}